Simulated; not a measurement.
{"formula": "Bi2Te3", "space_group": "R-3m", "property": "the optical frequencies, with the atoms that move in each", "method": {"name": "lattice dynamics at Γ, starting from the crystal as relaxed in revTPSS", "program": "VASP 6.6.1", "run_in": "revTPSS", "as_run": ["VASP calculated the vibrations at Γ from displacements in revTPSS, for the relaxed crystal."], "in_general": "The harmonic frequencies at the zone centre of the primitive cell are calculated in the ground state's own method and magnetic order, for a metal or an insulator. They leave out the longitudinal shift, anharmonicity and the rest of the zone, so they can't show that a crystal is stable. Against 15 or more crystals' measurements, r²SCAN's and HSE06's highest frequency was typically 2 or 3% off, more if soft. Our DFT code gives the force constants, or VASP the forces on displaced atoms, from which our own scripts take them. The scripts impose the crystal's symmetry and the acoustic sum rule, and find the modes."}, "notes": ["VASP calculated the vibrations at Γ from displacements in revTPSS, for the relaxed crystal."], "structure": {"cell": {"a": 4.383, "c": 31.498}, "sites": [["Bi", "6c", 0, 0, 0.3983], ["Te", "3a", 0, 0, 0], ["Te", "6c", 0, 0, 0.2136]], "relaxed_in": "revTPSS", "starting_structure": "a measured one from the Crystallography Open Database"}, "values": {"lowest_optical_vibration_at_Γ_in_cm⁻¹": 38, "highest_vibration_at_Γ_without_the_longitudinal_shift_in_cm⁻¹": 141}, "notes_on_the_results": {"notes": ["Optical vibrations at Γ in cm⁻¹, each with the element that has the largest share of its kinetic energy: 38 (×2, 72% Bi), 57 (53% Bi), 66 (×2, 56% Te), 99 (×2, 96% Te), 107 (96% Te), 107 (×2, 72% Te), 133 (56% Te), 141 (53% Te). In a polar crystal these are the transverse frequencies.", "Each element's frequency in cm⁻¹, if one of its atoms moved in every primitive cell, all in step, with the other atoms held, as a root mean square over sites and directions: Bi 73 and Te 91. The root mean square of all the frequencies at Γ, with the three acoustic ones as zero, is 84 cm⁻¹."]}, "run_times": {"this_calculation": ["VASP, revTPSS forces in one displaced cell for Γ phonons, 12 runs (5 atoms): from 76 s (338 k-points) to 3.8 min (968 k-points) on 16 vCPUs, summing to 31 min."]}}